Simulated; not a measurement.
{"formula": "GdIn", "space_group": "P4/mmm", "property": "Mössbauer parameters", "of": {"nucleus": "155Gd"}, "method": {"name": "r²SCAN", "program": "dft", "known_error": "In our tests its isomer shifts missed 17 measured ones by 0.02 mm/s on average, of a range of 0.7."}, "notes": ["The parameters are for atoms at rest. Velocities are for the γ ray of 86.5 keV. The coupling is eQVzz, for the ground level's tabulated quadrupole moment Q of +1270 mb (Stone, IAEA, INDC(NDS)-0833, 2021).", "The isomer shift is against a source in SmPd₃, from the density at the nucleus by a straight line that is fitted to the measured shifts of 17 sites. Thirteen of those sites are in closely related silicides, and none is in an oxide. In our tests on three metals, Vzz was 0.4 to 1.6 times the measured one.", "Spin–orbit coupling is left out, which can move the gradients at and beside Gd and In. In our tests it moved some heavy elements' by next to nothing, and Bi's in Bi₂Se₃ by over half.", "The gradients are those of the magnetic state, whose order, uneven filling of the orbitals or slight distortion can give a site a gradient or an asymmetry that the structure's symmetry forbids.", "The remaining notes are on the crystal's structure and ground state.", "r²SCAN can choose the wrong magnetic order in a metal."], "structure": {"cell": {"a": 3.446, "c": 4.531}, "sites": [["Gd", "1a", 0, 0, 0], ["In", "1d", 0.5, 0.5, 0.5]], "relaxed_in": "r²SCAN", "starting_structure": "a measured one from the Crystallography Open Database"}, "values": {"sites": {"Gd": {"isomer_shift_mm_per_s": 0.39, "quadrupole_coupling_mm_per_s": 0.46, "Vzz_1e21_V_per_m2": 1.05, "asymmetry": 0, "Vzz_axis": "along c"}}}, "ground_state": {"method": "r²SCAN", "program": "dft", "energy_above_hull_meV_per_atom": 0, "magnetic_order": "antiferromagnetic"}, "notes_on_the_results": {"notes": ["No hyperfine field is given, since in our tests at Eu and Gd its contact part was 3 to 8 times the whole measured field.", "The remaining notes are on the crystal's structure and ground state.", "The crystal's relaxation began in space group Pm-3m with 2 atoms in the primitive cell, and didn't keep that symmetry."]}, "run_times": {"this_property": ["r²SCAN single point with electric field gradients, 2 runs (4 atoms, spin-polarised): 19 s (3,888 k-points) and 43 s (9,216 k-points) on 16 vCPUs (AMD EPYC)."]}}